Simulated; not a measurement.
{"formula": "Mg30MnVO32", "space_group": "P4/mmm", "property": "band gap and magnetic moments under pressure", "method": {"name": "r²SCAN+U (U = 1.7 eV on Mn and 1 eV on V), from cells of slightly less and more volume with the shape and atoms relaxed, at 0 K", "program": "dft", "known_error": "In our tests of r²SCAN on nine mostly stiff crystals without moments, the gap's dE/d ln V was on average 1.0 eV from the measured one and its dE/dP 7 meV per GPa, though a soft crystal's error per GPa can be many times that, and those tests say nothing of a magnet's slopes."}, "notes": ["The remaining notes are on the crystal's structure and ground state.", "In our tests on oxides, the gap in r²SCAN with a U missed measured ones by 0.5 eV on average, and was about as often too wide as too narrow.", "r²SCAN+U can choose the wrong magnetic order, or give one to a crystal that really has none."], "caution": "The crystal's structure or ground state is in some doubt; see the notes after the results.", "structure": {"cell": {"a": 8.437, "c": 8.437}, "sites": [["Mg", "1a", 0, 0, 0], ["Mg", "1c", 0.5, 0.5, 0], ["Mg", "2e", 0, 0.5, 0.5], ["Mg", "2f", 0, 0.5, 0], ["Mg", "4j", 0.2501, 0.2501, 0], ["Mg", "4k", 0.2505, 0.2505, 0.5], ["Mg", "8s", 0.251, 0, 0.249], ["Mg", "8t", 0.2496, 0.5, 0.2495], ["Mn", "1b", 0, 0, 0.5], ["V", "1d", 0.5, 0.5, 0.5], ["O", "2g", 0, 0, 0.2433], ["O", "2h", 0.5, 0.5, 0.2454], ["O", "4i", 0, 0.5, 0.2486], ["O", "4l", 0.2507, 0, 0], ["O", "4m", 0.2561, 0, 0.5], ["O", "4n", 0.2498, 0.5, 0], ["O", "4o", 0.2462, 0.5, 0.5], ["O", "8r", 0.25, 0.25, 0.2503]], "relaxed_in": "r²SCAN+U (U = 1.7 eV on Mn and 1 eV on V)", "starting_structure": "a calculated one from the Materials Project"}, "values": {"gap_slope_with_pressure_meV_per_GPa": 42.6, "gap_slope_with_log_volume_eV": -7.12, "least_direct_gap_slope_with_log_volume_eV": null, "log_moment_slope_with_log_volume": 0.02, "hydrostatic_bulk_modulus_GPa": 167}, "ground_state": {"method": "r²SCAN+U", "program": "dft", "energy_above_hull_meV_per_atom": 10, "band_gap_eV": 2.54, "magnetic_order": "ferrimagnetic", "kind_of_order_is_decided_in_this_method": false}, "notes_on_the_results": {"notes": ["With 2% less and more volume (steps of 0.02 in ln V), and the shape and atoms relaxed, in the same magnetic order, the pressure changes by +3.48 and −3.21 GPa, which is a bulk modulus of 167 GPa. Each 1% of volume changes a by 0.33% and c by 0.33%.", "The r²SCAN+U gap changes by +145 meV when squeezed and by −140 meV when stretched, so dE/d ln V is −7.12 eV and dE/dP is 42.6 meV per GPa.", "The least direct gap is given no slope, since the cell folds the bands of a smaller one.", "The integral of the spin density's size, which is 0.13 μB per atom, changes by −0.04% when squeezed and by +0.04% when stretched, so d ln m/d ln V is 0.02. The net moment doesn't change.", "The remaining notes are on the crystal's structure and ground state.", "The lowest calculated mixture of competing phases rests on the fitted energy of Mn, with which that metal's compounds are usually off by 0.1 eV for each of its atoms, and seldom by over 0.3. Alloys and other metal-rich compounds of Mn are left out in r²SCAN+U, and one of them might lower the mixture.", "The magnetic order is undecided, since the lowest states are too close to rank with confidence."]}, "run_times": {"this_property": ["r²SCAN+U relaxation in a fixed cell, 5 runs (64 atoms, 5×5×5 k-mesh, spin-polarised): from 25 s (1 step) to 3.2 min (3 steps) on 16 vCPUs, summing to 8.8 min.", "r²SCAN+U single point with band energies, 3 runs (64 atoms, 5×5×5 k-mesh, bands at 27 k-points, spin-polarised): 86 s to 1.9 min each on 16 vCPUs (Intel Xeon), summing to 4.9 min.", "Together these used 3.7 vCPU-hours."]}}